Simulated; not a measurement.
{"formula": "Ni2AuZn3", "space_group": "P4/mmm", "property": "electric field gradients and quadrupole couplings", "method": {"name": "r²SCAN", "program": "our DFT code", "known_error": "These runs use's own PAW data, which differ from the ground state's."}, "notes": ["The gradients are for atoms at rest. Vzz is the tensor's principal value of largest size. A coupling is the size of eQVzz/h, for the isotope's tabulated quadrupole moment Q (Stone, IAEA, INDC(NDS)-0833, 2021). A site's number counts its element's sites in the structure's order.", "Spin–orbit coupling is left out, which can move the gradients at and beside Au. In our tests it moved some heavy elements' by next to nothing, and Bi's in Bi₂Se₃ by over half."], "caution": "Some of these results are doubtful; see the notes after them.", "values": {"sites": {"Ni": {"Vzz_1e21_V_per_m2": 0.39, "asymmetry": 0.0, "isotope": "61Ni", "quadrupole_coupling_size_MHz": 1.53, "highest_NQR_line_MHz": 0.765}, "Au": {"Vzz_1e21_V_per_m2": 14.8, "asymmetry": 0.0, "Vzz_axis": "along c", "isotope": "197Au", "quadrupole_coupling_size_MHz": 196, "highest_NQR_line_MHz": 97.9}, "Zn1": {"Vzz_1e21_V_per_m2": -0.24, "asymmetry": 0.0, "isotope": "67Zn", "quadrupole_coupling_size_MHz": 0.694, "highest_NQR_line_MHz": 0.208}, "Zn2": {"Vzz_1e21_V_per_m2": -0.46, "asymmetry": 0.0, "isotope": "67Zn", "quadrupole_coupling_size_MHz": 1.36, "highest_NQR_line_MHz": 0.409}}}, "structure": {"cell": {"a": 2.75, "c": 10.292}, "sites": [["Ni", "2g", 0, 0, 0.3499], ["Au", "1a", 0, 0, 0], ["Zn", "1d", 0.5, 0.5, 0.5], ["Zn", "2h", 0.5, 0.5, 0.1993]], "relaxed_in": "r²SCAN", "starting_structure": "a calculated one from the Alexandria database"}, "ground_state": {"method": "r²SCAN", "program": "our DFT code", "energy_above_hull_meV_per_atom": 21, "magnetic_order": "none"}, "notes_on_the_results": {"notes": ["By Löwdin's projections in our DFT code, Au's d orbitals hold 9.76 electrons, and dxy + dx²−y² − (dxz + dyz)/2 − dz² is −0.03, with z along the axis of Vzz. These counts move charge from anions to cations, so they compare only between sites with like neighbours, and to about 0.03 electron. A positive imbalance makes Vzz more positive, but uneven p orbitals, which aren't counted, often outweigh it.", "The gradient at Au is less sure than the known error says. Those of linear gold(I) were 11 to 38% too small, and those of square-planar gold(III) up to 1.9 mm/s off, most of all where the measured one is near zero.", "The gradient at Ni is less sure than the known error says. In our repeats of gradients over 0.3 × 10²¹ V/m² that passed our other checks, our DFT code's and VASP's sizes differed by over a quarter at 17 of 48 sites of Ni, against 4% of the sites of most other elements.", "At Ni, Zn1 and Zn2, a coarser mesh of k-points may change the gradient by up to a quarter, or by 0.04 × 10²¹ V/m² where it is small."]}, "run_times": {"this_property": ["Our DFT code, r²SCAN single point with electric field gradients (6 atoms, 5,000 k-points): 56 s on 4 vCPUs (Intel Xeon).", "Our DFT code, r²SCAN single point with electric field gradients on a coarser k-mesh as a check (6 atoms, 2,312 k-points): 27 s on 4 vCPUs (Intel Xeon).", "Our DFT code, r²SCAN single point (6 atoms, 1,176 k-points): 21 s on 4 vCPUs (AMD EPYC).", "Together these used 6.9 vCPU-minutes."]}}